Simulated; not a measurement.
{"material": "amorphous La₆₁Si₃₉ oxynitride with 27% N", "family": "silicate, aluminate and oxynitride glasses", "design": {"Al": 0, "Mg": 0, "Sr": 0, "La": 61, "Y": 0, "Sc": 0, "Ta": 0, "Ti": 0, "nitrogen": 27}, "nominal_atomic_percent": {"La": 24.46, "Si": 15.64, "O": 43.72, "N": 16.17}, "method": "A learned potential (a NEP fitted to r²SCAN) cooled 16 melts of about 399 atoms from 3671 K at 7 K/ps in LAMMPS. Anions were kept from pairing in the melts, and any percentage of N in the name is of the anions. The densities and neighbours are the potential's, at 300 K, over the 16 that stayed amorphous. The mean coordination counts the anions around a cation, which lie within 3.2 Å of La and 2.1 Å of Si, or 0.1 Å more for nitrogen. The neighbours are counted in the same way. The rest are means over small cells, which the potential quenched faster. r²SCAN in the DFT code relaxed the atoms without spin, in a cell whose volume the potential had set, and HSE06 was run on the result. A gap lies between a cell's highest filled and lowest empty levels at Γ, so tail and defect states count. The formation energy is from the elements' crystals and O₂ and N₂ molecules, with no correction. The quench is many orders of magnitude faster than any real melt's, and the glass has no hydrogen or pores, so a deposited film may be denser or lighter. This composition may crystallise, unmix or lose nitrogen when it is really melted.", "check_against_measurements": {"summary": "This method's density was compared with 56 measurements on bulk silicate, aluminate and oxynitride glasses, of which 23 were new after the potential's last refit. It was 4% low on average and 11% low at worst, in the only glass with Ta, and a change between two glasses was off by 3.7% (root mean square). Only one glass had Ti, and every one with nitrogen also had Mg, Sr, Sc, Y or La. The number density is the same quantity over the known mean mass, so it has the same errors. No deposited film was compared, and nor was any gap, formation energy or coordination number.", "properties": {"density": {"bar": "met", "least_change_taken_as_resolved": "8%"}, "number density": {"bar": "met", "least_change_taken_as_resolved": "8%"}}}, "density_g_per_cm3": {"mean": 5.206, "standard_error": 0.011}, "atoms_per_nm3": {"mean": 65.809, "standard_error": 0.146}, "mean_coordination": {"mean": 5.838, "standard_error": 0.013}, "formation_energy_ev_per_atom": {"mean": -2.856, "standard_error": 0.011}, "r2scan_gap_ev": {"mean": 3.049, "standard_error": 0.06}, "hse06_gap_ev": {"mean": 3.932, "standard_error": 0.068}, "each_glass_density_g_per_cm3": [5.242, 5.186, 5.268, 5.105, 5.193, 5.167, 5.167, 5.178, 5.209, 5.2, 5.231, 5.213, 5.275, 5.188, 5.204, 5.269], "neighbours": {"La": {"O": {"number": 5.351, "distance_angstrom": 2.56}, "N": {"number": 1.662, "distance_angstrom": 2.683}}, "Si": {"O": {"number": 2.203, "distance_angstrom": 1.659}, "N": {"number": 1.797, "distance_angstrom": 1.721}}}, "small_cells": {"asked": 6, "relaxed": 6, "with_hse06": 6, "whose_relaxation_ended_early": 0, "with_crystalline_order": 0}, "run_times": ["a learned potential's quench at 7 K/ps in LAMMPS, 4 melts to a run, 4 runs (399 atoms): 2,393 to 2,686 s each on 4 vCPUs (Intel Xeon).", "a learned potential's quench of 6 small cells in LAMMPS (80 atoms): 328 s on 4 vCPUs (AMD EPYC).", "r²SCAN relaxation, 6 runs (80 to 82 atoms): 34 to 101 s each on 16 vCPUs (AMD EPYC).", "r²SCAN single point, 6 runs (80 to 82 atoms): 8 to 14 s each on 16 vCPUs (AMD EPYC, Intel Xeon).", "HSE06 single point, 6 runs (80 to 82 atoms): 15 to 30 s each on 16 vCPUs (AMD EPYC, Intel Xeon)."]}